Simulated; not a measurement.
{"formula": "SrCuAs2", "space_group": "P4/nmm", "property": "optical response and colour of a metal", "method": {"name": "r²SCAN", "program": "dft", "known_error": "In our tests on 21 metals, its reflectance near 633 nm missed the measured one by 4 percentage points in the median, but by 19 to 28 in copper, TiN and AuAl₂, and in an earlier test by 38 in VN."}, "notes": ["The spectrum is that of independent particles, without local fields or spin–orbit coupling. The free electrons' damping isn't calculated, but taken as 0.1 eV. The transitions between bands are smeared by 0.1 eV, and their lifetimes, which would smooth peaks and dips, are left out.", "r²SCAN puts the filled d bands of Cu too high, so any transitions from them begin too low, in a true metal by some tenths of an eV.", "The lowest plasmon is taken as the first energy at which ε₁ rises through zero with an ε₂ under 2, or under 5 if that zero is sharp. The strongest peak of energy loss can lie far higher. Over 8 eV ε₁ often grazes zero, so the plasmon can be many eV wide, and another zero could have counted. Its energy hasn't been tested against measurement."], "values": {"unscreened_plasma_energy_of_free_electrons_eV": 4.84, "least_unscreened_plasma_energy_over_polarisations_eV": 0.98, "polarisation_of_plasmon_and_onset": "across c", "lowest_plasmon_eV": 14.7, "interband_onset_eV": null, "reflectance_percent": {"450 nm": 33, "550 nm": 55, "633 nm": 67, "650 nm": 68}, "permittivity_at_633_nm": {"ε1": -3.2, "ε2": 2.0}, "interband_ε2": {"0.5 eV": 39, "0.75 eV": 19, "1 eV": 18, "1.25 eV": 6.3, "1.5 eV": 3.0, "2 eV": 1.7, "3 eV": 5.9, "5 eV": 7.6}, "plasmonic_quality_−ε1/ε2_at_633_nm": 1.6, "colour_CIELAB": {"L*": 78, "a*": 10, "b*": 25, "C*": 27}, "sunlight_absorbed_by_an_opaque_piece_percent": 41, "daylight_through_a_10_nm_film_percent": 59, "width_of_hyperbolic_range_eV": 1.39, "absorption_of_a_small_sphere_in_water_um2_per_um3": {"400 to 700 nm": 30, "700 to 1350 nm": 2.2}, "mean_interband_ε2_from_800_to_2500_nm": 15}, "structure": {"origin_choice": 2, "cell": {"a": 3.935, "c": 11.198}, "sites": [["Sr", "2c", 0.25, 0.25, 0.2646], ["Cu", "2a", 0.75, 0.25, 0], ["As", "2b", 0.75, 0.25, 0.5], ["As", "2c", 0.25, 0.25, 0.87]], "relaxed_in": "r²SCAN", "starting_structure": "a calculated one from the Alexandria database"}, "ground_state": {"method": "r²SCAN", "program": "dft", "energy_above_hull_meV_per_atom": 68, "magnetic_order": "none"}, "notes_on_the_results": {"notes": ["A reflectance is a flat surface's at normal incidence, and the colour is that of its mirror reflection in daylight. They and ε are means over polarisations. The film is free-standing, and the sunlight is AM1.5G. The sphere is far smaller than the wavelength, and a value for a range is a mean over photon energy.", "The crystal is so anisotropic that the film is calculated from the whole tensor of ε, and not from its mean. The film's value is the daylight that passes through flat grains which are much wider than the wavelength, averaged over all their orientations, for unpolarised light that falls face on. A single crystal 10 nm thick would pass 49 to 72%, depending on its orientation. A film whose grains are far smaller than its thickness would pass 57%, by Bruggeman's effective medium. We haven't tested either model of the grains against a measured film, and grains of a size between them can give a value outside both.", "The free electrons' plasma energy is 4.84 eV (5.9 across c and 1.0 along c). The plasmon is given for light polarised across c, where the crystal conducts best. That polarisation's ε₁ first rises through zero at 2.97 eV, but with an ε₂ of 5.2 that is too damped to count as a plasmon. The lowest zero that is sharp, or has little loss, is the plasmon at 14.70 eV.", "Up to 8 eV, the mean ε₂ of the transitions between bands has a local peak of 10 at 4.3 eV. For light polarised across c, the ε₂ of the transitions between bands is already over 1 at 0.3 eV, the lowest energy that is looked at, so no onset is given. A clear window, in which it stays under 1 just above the plasmon, is looked for only where the plasmon lies under 5 eV.", "At 633 nm, by axis, ε is −9.4 + 2.1i across c and 9.3 + 1.9i along c. Depending on the polarisation, it reflects 88% across c and 26% along c, a contrast of 62 points.", "Between 0.5 and 5 eV, a small sphere of it in water absorbs with its most prominent peak at 2.26 eV, where its cross-section for each volume is 79 μm² per μm³ and ε is −3.6 + 2.1i for the polarisation that absorbs most. The sphere's plasmon needs ε₁ near −3.5 and a small ε₂.", "From 0.94 eV to 2.33 eV the crystal is hyperbolic: ε₁ is negative for one polarisation and positive for another, and in both larger in size than ε₂. The loss matters least at 1.80 eV, where ε is −13 + 2.5i across c and 8.7 + 1.8i along c. Its lower end is set by the positive ε₁, and just beyond it ε is 4.1 + 4.1i along c. Its upper end is set by the negative ε₁, and just beyond it ε is −2.3 + 2.5i across c.", "The remaining notes are on the crystal's structure and ground state.", "Another structure of this formula, one from Alexandria in space group Cmcm, lies 42 meV per atom below the crystal."]}, "run_times": {"this_property": ["r²SCAN single point with independent-particle optics (8 atoms, 384 k-points, 192-point k-mesh for the optics, 120 bands, k·p interpolation between the k-points): 71 s on 4 vCPUs (Intel Xeon)."]}}